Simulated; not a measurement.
{"material": "VSi₂ on AlGaN₂(0001)", "family": "contacts to nitride semiconductors", "design": {"semiconductor": "AlGaN2", "face": "(0001)", "contact": "VSi2"}, "name": "VSi₂ on AlGaN₂(0001)", "semiconductor": "AlGaN2", "semiconductor_face": "(0001)", "contact": "VSi2", "contact_structure": "CrSi₂ type", "contact_space_group": "P6_222", "spin": "none, so any magnetic order is left out", "terminating_element": null, "segregated_element": null, "method": "Periodic cells of alternating semiconductor and contact, each with two interfaces and its own orientation of the contact, which takes the strain. The learned potential PET-MAD chose each cell's endings and arrangement. Our DFT code then relaxed all but the semiconductor's middle in r²SCAN (PAW, 480 eV). A barrier joins r²SCAN's Fermi level to the bulk's HSE06 band edges through the electrostatic potential in that middle, with spin–orbit coupling in the valence edge. It is the named face's, and the interface energy is the mean of that face's and the opposite one's. The interface energy is against the bulk semiconductor and the strained contact, whose strain energy is the learned potential's, at the chemical potentials given, which are in the middle of any range that is left free, and against the pure element for any added atoms. That with no reservoir has each cell at the potentials that favour it least, of those that the two crystals allow with the difference between the two mixed elements held as given. A relaxation has settled once its forces are under 0.12 eV/Å and the next step promises under 0.03 eV, or once they are under 0.35 eV/Å and two steps have gained under 0.03 eV.", "check_against_measurements": {"summary": "This method failed its comparison with measurements on such contacts. Against published electron barriers of 13 contacts on GaN and AlN, it was 1.16 eV off (root mean square), though studies of n-type and p-type layers differ by more than that among themselves. Within one study, the difference between two contacts was 1.00 eV off, which is worse than the 0.42 eV of predicting none. AlGaN₂, BN, most compounds and interface energies are unchecked. That comparison came before the search was made to favour stoichiometric faces, and a rerun of most of its cases was still worse than predicting none. The calculated gaps of GaN and AlN are 3.15 and 5.61 eV, against a measured 3.43 (Liu et al., MRS Proceedings) and 6.02 (Physical Review B 82, 075208, 2010). So these values are this method's, and aren't known to be a real contact's.", "properties": {}}, "notes": ["across this face the ordered alloy is a stack of pure planes, and each face is tried with only three of its four endings, so which parent compound's layer the contact meets, and a surplus of up to a plane, needn't be a preference", "on this polar face the barrier is rough, as the potential's slope in the semiconductor's middle is followed in a straight line to the face", "every interface is clean and at 0 K; the search lets the outer 3 to 4 Å of each crystal mix, which for a reactive metal can take up most or all of the contact, as that may be only 11 Å thick", "the search is short and can miss the lowest arrangement, and the barriers have no image lowering or band bending", "the k-mesh is shifted to leave out the zone's centre, so states at a band's very edge aren't sampled; a negative barrier means that the Fermi level lies in the band, and its size is rough", "VASP supplied the band edges' small steps from the k-mesh to the true extrema, and the spin–orbit shift", "the two mixed elements' chemical potentials differ as the energies of formation of AlN and GaN do, or as nearly as the contact allows", "in choosing the cells, any more or less N than a stoichiometric face has was priced at whichever end of the semiconductor's range of chemical potentials favours it least", "AlGaN₂ is an ordered crystal, which stands for the alloy with equal parts", "the search could add or remove outer atoms, so the element that meets the contact needn't be the one that usually ends this face"], "caution": "Some of these results are doubtful; see the notes after them.", "electron_barrier_eV": 1.35, "hole_barrier_eV": 2.83, "hse06_band_gap_eV": 4.18, "interface_energy_J_per_m2": 1.2, "interface_energy_with_no_reservoir_J_per_m2": 1.85, "values_are": "means over the cells", "cells_without_a_result": 0, "barrier_standard_error_eV": 0.23, "barrier_standard_error_is": "from these cells' scatter", "chemical_potentials_against_the_elements_eV": {"Al": -2.6, "Ga": -0.65, "N": -0.65, "V": -0.7, "Si": -0.35}, "cells": [{"contact_face": "(0001)", "contact_strains_percent": [6.0, 6.0], "area_angstrom2": 60.0, "formula": "Al28Ga28N63Si53V25", "electron_barrier_eV": 1.58, "hole_barrier_eV": 2.6, "interface_energy_J_per_m2": 1.11, "rough_electron_barrier_at_the_opposite_face_eV": 0.74, "k_mesh": [4, 4, 1], "largest_force_eV_per_angstrom": 0.133, "relaxation_settled": true, "thickest_mixed_layer_angstrom": 0.0, "contact_atoms": 78, "contact_atoms_over_3.6_angstrom_from_the_semiconductors": 55, "structure_from_the_learned_potential": {"lattice_angstrom": [[-1.573, 8.172, 0.0], [-6.291, -5.448, 0.0], [0.939, 2.911, 39.574]], "species": ["Si", "Si", "V", "Si", "Si", "Si", "Si", "V", "V", "V", "V", "Si", "Si", "Si", "Si", "Si", "N", "N", "N", "N", "N", "N", "N", "Ga", "Ga", "Ga", "Ga", "Ga", "Ga", "Ga", "N", "N", "N", "N", "N", "N", "N", "Al", "Al", "Al", "Al", "Al", "Al", "Al", "N", "N", "N", "N", "N", "N", "N", "Ga", "Ga", "Ga", "Ga", "Ga", "Ga", "Ga", "N", "N", "N", "N", "N", "N", "N", "Al", "Al", "Al", "Al", "Al", "Al", "Al", "N", "N", "N", "N", "N", "N", "N", "Ga", "Ga", "Ga", "Ga", "Ga", "Ga", "Ga", "N", "N", "N", "N", "N", "N", "N", "Al", "Al", "Al", "Al", "Al", "Al", "Al", "N", "N", "N", "N", "N", "N", "N", "Ga", "Ga", "Ga", "Ga", "Ga", "Ga", "Ga", "Al", "N", "N", "N", "N", "N", "N", "N", "Al", "Al", "Al", "Al", "Al", "Al", "N", "N", "N", "N", "N", "N", "Si", "Si", "Si", "N", "Si", "Si", "V", "V", "Si", "Si", "Si", "Si", "V", "Si", "V", "V", "Si", "Si", "V", "V", "V", "Si", "Si", "Si", "Si", "Si", "Si", "Si", "Si", "Si", "Si", "Si", "Si", "V", "V", "V", "Si", "Si", "Si", "V", "V", "V", "Si", "Si", "Si", "V", "V", "V", "Si", "Si", "Si", "Si", "Si", "Si", "Si", "Si", "Si", "Si", "Si", "Si", "V", "V", "V"], "cartesian_positions_angstrom": [[-1.324, 0.233, -14.474], [-6.526, 2.114, -14.445], [-2.245, 5.739, -14.359], [-3.594, -1.547, -14.282], [-4.235, 3.969, -14.265], [-6.065, -0.738, -14.297], [-1.795, 3.126, -14.298], [-5.598, -3.389, -14.285], [-3.993, 1.109, -14.218], [-5.277, 2.78, -12.448], [-1.62, 8.024, -12.442], [-6.397, 0.548, -12.37], [-1.315, 2.015, -12.33], [-2.752, 0.014, -12.268], [-3.47, 5.864, -12.275], [-4.351, -3.03, -12.259], [-1.536, 2.68, -10.652], [-6.299, -0.001, -10.64], [-4.733, 2.727, -10.547], [-4.709, -2.71, -10.523], [-3.17, 5.461, -10.529], [-3.148, 0.022, -10.503], [-1.582, 8.152, -10.43], [-1.572, 4.515, -9.966], [-4.734, -0.889, -9.893], [-3.159, 1.847, -9.879], [-6.268, -3.65, -9.825], [-6.297, 1.811, -9.816], [-4.707, 4.52, -9.811], [-1.57, -0.9, -9.77], [-1.572, 4.531, -7.988], [-4.725, -0.902, -7.942], [-3.139, 1.826, -7.933], [-6.286, -3.622, -7.898], [-6.284, 1.803, -7.891], [-4.717, 4.537, -7.888], [-1.58, -0.914, -7.858], [-6.298, -0.014, -7.32], [-1.572, 2.732, -7.32], [-3.156, 0.008, -7.309], [-3.135, 5.436, -7.304], [-4.716, -2.713, -7.303], [-7.86, 2.725, -7.294], [-4.714, 2.718, -7.298], [-4.716, -2.718, -5.434], [-6.298, -0.006, -5.446], [-3.152, 0.005, -5.438], [-4.718, 2.722, -5.43], [0.001, 0.004, -5.427], [-1.575, 2.728, -5.445], [-3.14, 5.442, -5.435], [-6.291, -3.627, -4.749], [-1.572, 4.538, -4.744], [-4.721, -0.904, -4.747], [-6.292, 1.812, -4.749], [-1.576, -0.908, -4.752], [-3.144, 1.818, -4.747], [-4.718, 4.54, -4.748], [-6.291, -3.632, -2.798], [-1.573, 4.54, -2.798], [-4.718, -0.908, -2.798], [-6.291, 1.816, -2.798], [-1.573, -0.908, -2.798], [-3.145, 1.816, -2.798], [-4.718, 4.54, -2.798], [-4.718, -2.724, -2.226], [-6.291, 0.0, -2.226], [-3.145, 0.0, -2.226], [-4.718, 2.724, -2.226], [0.0, 0.0, -2.226], [-1.573, 2.724, -2.226], [-3.145, 5.448, -2.226], [-4.718, -2.724, -0.334], [-6.291, 0.0, -0.334], [-3.145, 0.0, -0.334], [-4.718, 2.724, -0.334], [0.0, 0.0, -0.334], [-1.573, 2.724, -0.334], [-3.145, 5.448, -0.334], [-6.291, -3.632, 0.334], [-1.573, 4.54, 0.334], [-4.718, -0.908, 0.334], [-6.291, 1.816, 0.334], [-1.573, -0.908, 0.334], [-3.145, 1.816, 0.334], [-4.718, 4.54, 0.334], [-6.291, -3.632, 2.3], [-1.573, 4.54, 2.3], [-4.718, -0.908, 2.3], [-6.291, 1.816, 2.3], [-1.573, -0.908, 2.3], [-3.145, 1.816, 2.3], [-4.718, 4.54, 2.3], [-4.718, -2.724, 2.872], [-6.291, 0.0, 2.872], [-3.145, 0.0, 2.872], [-4.718, 2.724, 2.872], [0.0, 0.0, 2.872], [-1.573, 2.724, 2.872], [-3.145, 5.448, 2.872], [-4.691, -2.735, 4.782], [-6.307, -0.006, 4.775], [-3.172, 0.004, 4.76], [-4.702, 2.746, 4.78], [0.0, 0.002, 4.804], [-1.579, 2.735, 4.777], [-3.15, 5.433, 4.789], [-6.287, -3.595, 5.373], [-1.58, 4.541, 5.459], [-4.737, -0.918, 5.413], [-6.25, 1.811, 5.378], [-1.612, -0.917, 5.356], [-3.145, 1.812, 5.422], [-4.705, 4.539, 5.493], [-7.862, 2.73, 7.554], [-1.593, -0.88, 7.335], [-4.763, -0.945, 7.364], [-6.26, 1.849, 7.372], [-3.15, 1.778, 7.383], [-6.288, -3.627, 7.373], [-1.572, 4.516, 7.464], [-4.674, 4.556, 7.56], [-3.199, -0.047, 7.923], [-6.289, 0.016, 7.966], [-1.586, 2.666, 7.97], [-4.742, -2.732, 7.999], [-4.662, 2.692, 8.043], [-3.07, 5.535, 8.028], [-3.522, -0.291, 9.774], [-6.221, 0.394, 9.776], [-2.673, 6.126, 9.815], [-1.584, 2.3, 9.841], [-5.002, -2.81, 9.895], [-4.387, 2.412, 9.958], [-4.739, 0.747, 10.556], [-7.486, 1.138, 10.602], [-6.4, -3.46, 10.678], [-6.073, -5.236, 10.663], [-4.113, -1.633, 10.861], [-2.907, 2.795, 10.852], [-1.875, -0.118, 10.936], [-5.487, 3.81, 11.037], [-3.59, 5.364, 11.077], [-7.217, 0.317, 12.816], [-6.627, -2.166, 12.82], [-2.513, 1.373, 12.838], [-6.075, -4.858, 12.845], [-5.138, 2.204, 12.905], [-4.54, -0.412, 12.949], [-3.057, 4.006, 12.956], [-1.853, -1.356, 12.991], [-4.039, -3.058, 13.02], [-3.769, 1.809, 14.944], [-5.392, -2.7, 14.975], [-2.164, 6.35, 14.973], [-5.915, 0.065, 14.956], [-1.148, 0.952, 14.946], [-4.304, 4.516, 15.002], [-3.246, -0.898, 14.986], [-6.424, 2.723, 14.949], [-1.646, 3.58, 14.961], [-4.838, 0.915, 17.015], [-6.428, -3.625, 17.024], [-3.265, 5.46, 17.021], [-4.293, -1.816, 17.025], [-7.411, 1.817, 17.026], [-2.72, 2.722, 17.02], [-6.925, -0.901, 17.021], [-2.198, 0.005, 17.019], [-5.358, 3.628, 17.028], [-2.45, 1.382, 19.072], [-4.018, -3.161, 19.079], [-7.179, 0.469, 19.081], [-4.558, -0.453, 19.083], [-6.14, -4.99, 19.077], [-2.992, 4.089, 19.084], [-6.677, -2.276, 19.08], [-1.956, -1.371, 19.075], [-5.095, 2.252, 19.076], [-3.771, 1.812, 21.136], [-5.347, -2.72, 21.131], [-2.214, 6.355, 21.142], [-5.876, 0.014, 21.123], [-1.178, 0.926, 21.132], [-4.293, 4.574, 21.147], [-3.232, -0.93, 21.137], [-6.392, 2.721, 21.114], [-1.683, 3.606, 21.143], [-4.852, 0.899, 23.177], [-6.386, -3.675, 23.151], [-3.267, 5.447, 23.235], [-4.301, -1.769, 23.172], [-7.403, 1.815, 23.151], [-2.724, 2.724, 23.209], [-6.936, -0.874, 23.187], [-2.204, -0.01, 23.22], [-5.338, 3.602, 23.175]]}, "structure_relaxed_in_r2scan": {"lattice_angstrom": [[-1.573, 8.172, 0.0], [-6.291, -5.448, 0.0], [0.912, 3.031, 39.63]], "species": ["Si", "Si", "V", "Si", "Si", "Si", "Si", "V", "V", "V", "V", "Si", "Si", "Si", "Si", "Si", "N", "N", "N", "N", "N", "N", "N", "Ga", "Ga", "Ga", "Ga", "Ga", "Ga", "Ga", "N", "N", "N", "N", "N", "N", "N", "Al", "Al", "Al", "Al", "Al", "Al", "Al", "N", "N", "N", "N", "N", "N", "N", "Ga", "Ga", "Ga", "Ga", "Ga", "Ga", "Ga", "N", "N", "N", "N", "N", "N", "N", "Al", "Al", "Al", "Al", "Al", "Al", "Al", "N", "N", "N", "N", "N", "N", "N", "Ga", "Ga", "Ga", "Ga", "Ga", "Ga", "Ga", "N", "N", "N", "N", "N", "N", "N", "Al", "Al", "Al", "Al", "Al", "Al", "Al", "N", "N", "N", "N", "N", "N", "N", "Ga", "Ga", "Ga", "Ga", "Ga", "Ga", "Ga", "Al", "N", "N", "N", "N", "N", "N", "N", "Al", "Al", "Al", "Al", "Al", "Al", "N", "N", "N", "N", "N", "N", "Si", "Si", "Si", "N", "Si", "Si", "V", "V", "Si", "Si", "Si", "Si", "V", "Si", "V", "V", "Si", "Si", "V", "V", "V", "Si", "Si", "Si", "Si", "Si", "Si", "Si", "Si", "Si", "Si", "Si", "Si", "V", "V", "V", "Si", "Si", "Si", "V", "V", "V", "Si", "Si", "Si", "V", "V", "V", "Si", "Si", "Si", "Si", "Si", "Si", "Si", "Si", "Si", "Si", "Si", "Si", "V", "V", "V"], "cartesian_positions_angstrom": [[-1.367, 0.158, -14.441], [-6.554, 2.048, -14.447], [-2.238, 5.687, -14.328], [-3.61, -1.652, -14.265], [-4.24, 3.874, -14.299], [-6.074, -0.816, -14.299], [-1.779, 3.067, -14.299], [-5.637, -3.484, -14.262], [-4.059, 0.963, -14.196], [-5.235, 2.749, -12.449], [-1.609, 8.052, -12.456], [-6.333, 0.535, -12.405], [-1.318, 2.003, -12.315], [-2.763, 0.023, -12.25], [-3.53, 5.901, -12.285], [-4.374, -3.135, -12.24], [-1.537, 2.686, -10.622], [-6.297, 0.0, -10.631], [-4.728, 2.724, -10.488], [-4.714, -2.721, -10.498], [-3.187, 5.473, -10.52], [-3.142, 0.025, -10.456], [-1.587, 8.148, -10.382], [-1.581, 4.53, -9.995], [-4.736, -0.894, -9.906], [-3.16, 1.847, -9.865], [-6.275, -3.657, -9.818], [-6.297, 1.813, -9.836], [-4.711, 4.515, -9.812], [-1.572, -0.898, -9.764], [-1.575, 4.536, -7.98], [-4.726, -0.901, -7.929], [-3.135, 1.83, -7.901], [-6.286, -3.621, -7.872], [-6.284, 1.802, -7.87], [-4.719, 4.54, -7.866], [-1.581, -0.914, -7.832], [-6.3, -0.011, -7.332], [-1.57, 2.738, -7.324], [-3.157, 0.008, -7.314], [-3.136, 5.436, -7.311], [-4.715, -2.71, -7.309], [-7.858, 2.723, -7.303], [-4.717, 2.718, -7.306], [-4.715, -2.717, -5.422], [-6.297, -0.008, -5.436], [-3.152, 0.004, -5.424], [-4.718, 2.722, -5.418], [0.002, 0.004, -5.416], [-1.572, 2.729, -5.432], [-3.138, 5.442, -5.422], [-6.29, -3.628, -4.758], [-1.571, 4.538, -4.75], [-4.722, -0.904, -4.754], [-6.291, 1.811, -4.759], [-1.575, -0.908, -4.762], [-3.143, 1.819, -4.756], [-4.716, 4.54, -4.757], [-6.291, -3.632, -2.798], [-1.573, 4.54, -2.798], [-4.718, -0.908, -2.798], [-6.291, 1.816, -2.798], [-1.573, -0.908, -2.798], [-3.145, 1.816, -2.798], [-4.718, 4.54, -2.798], [-4.718, -2.724, -2.226], [-6.291, 0.0, -2.226], [-3.145, 0.0, -2.226], [-4.718, 2.724, -2.226], [0.0, 0.0, -2.226], [-1.573, 2.724, -2.226], [-3.145, 5.448, -2.226], [-4.718, -2.724, -0.334], [-6.291, 0.0, -0.334], [-3.145, 0.0, -0.334], [-4.718, 2.724, -0.334], [0.0, 0.0, -0.334], [-1.573, 2.724, -0.334], [-3.145, 5.448, -0.334], [-6.291, -3.632, 0.334], [-1.573, 4.54, 0.334], [-4.718, -0.908, 0.334], [-6.291, 1.816, 0.334], [-1.573, -0.908, 0.334], [-3.145, 1.816, 0.334], [-4.718, 4.54, 0.334], [-6.291, -3.632, 2.3], [-1.573, 4.54, 2.3], [-4.718, -0.908, 2.3], [-6.291, 1.816, 2.3], [-1.573, -0.908, 2.3], [-3.145, 1.816, 2.3], [-4.718, 4.54, 2.3], [-4.718, -2.724, 2.872], [-6.291, 0.0, 2.872], [-3.145, 0.0, 2.872], [-4.718, 2.724, 2.872], [0.0, 0.0, 2.872], [-1.573, 2.724, 2.872], [-3.145, 5.448, 2.872], [-4.703, -2.743, 4.766], [-6.298, 0.003, 4.76], [-3.156, -0.006, 4.754], [-4.708, 2.735, 4.767], [0.005, -0.002, 4.748], [-1.571, 2.719, 4.76], [-3.146, 5.439, 4.778], [-6.288, -3.639, 5.418], [-1.568, 4.529, 5.445], [-4.732, -0.924, 5.41], [-6.281, 1.827, 5.424], [-1.571, -0.901, 5.406], [-3.145, 1.807, 5.425], [-4.708, 4.535, 5.479], [-7.85, 2.734, 7.949], [-1.568, -0.879, 7.347], [-4.754, -0.951, 7.35], [-6.267, 1.844, 7.369], [-3.141, 1.778, 7.378], [-6.289, -3.645, 7.364], [-1.559, 4.512, 7.414], [-4.687, 4.539, 7.511], [-3.182, -0.055, 7.916], [-6.281, 0.014, 7.962], [-1.568, 2.675, 7.979], [-4.751, -2.745, 7.986], [-4.669, 2.678, 8.023], [-3.083, 5.503, 7.971], [-3.556, -0.284, 9.754], [-6.234, 0.375, 9.776], [-2.741, 5.921, 9.752], [-1.549, 2.376, 9.84], [-4.997, -2.85, 9.887], [-4.372, 2.451, 9.961], [-4.76, 0.75, 10.572], [-7.58, 1.132, 10.47], [-6.394, -3.704, 10.603], [-6.184, -5.357, 9.872], [-4.149, -1.625, 10.841], [-2.867, 2.774, 10.88], [-1.909, -0.117, 10.9], [-5.496, 3.846, 10.956], [-3.606, 5.397, 11.13], [-7.333, 0.305, 12.764], [-6.66, -2.131, 12.9], [-2.513, 1.403, 12.85], [-6.157, -4.68, 12.887], [-5.2, 2.255, 12.88], [-4.588, -0.394, 12.924], [-3.116, 4.024, 12.972], [-1.894, -1.288, 12.981], [-4.049, -3.001, 12.998], [-3.808, 1.865, 14.951], [-5.42, -2.689, 15.012], [-2.214, 6.402, 14.982], [-5.96, 0.108, 14.935], [-1.215, 1.017, 14.969], [-4.346, 4.592, 15.011], [-3.294, -0.898, 14.982], [-6.469, 2.756, 14.959], [-1.686, 3.636, 14.987], [-4.916, 0.957, 17.024], [-6.5, -3.584, 17.064], [-3.328, 5.517, 17.049], [-4.305, -1.789, 17.054], [-7.436, 1.85, 17.044], [-2.737, 2.761, 17.046], [-6.962, -0.858, 17.056], [-2.256, 0.051, 17.047], [-5.393, 3.671, 17.044], [-2.486, 1.437, 19.112], [-4.047, -3.112, 19.119], [-7.213, 0.532, 19.118], [-4.597, -0.412, 19.114], [-6.184, -4.954, 19.117], [-3.032, 4.133, 19.123], [-6.733, -2.254, 19.127], [-2.012, -1.341, 19.114], [-5.15, 2.276, 19.107], [-3.821, 1.856, 21.191], [-5.383, -2.676, 21.198], [-2.255, 6.391, 21.201], [-5.926, 0.069, 21.166], [-1.222, 0.985, 21.175], [-4.34, 4.634, 21.194], [-3.274, -0.914, 21.185], [-6.422, 2.744, 21.155], [-1.723, 3.625, 21.199], [-4.927, 0.943, 23.224], [-6.463, -3.628, 23.224], [-3.306, 5.464, 23.289], [-4.339, -1.708, 23.234], [-7.43, 1.881, 23.206], [-2.754, 2.751, 23.278], [-6.984, -0.814, 23.255], [-2.232, 0.038, 23.264], [-5.39, 3.64, 23.238]]}}, {"contact_face": "(0001)", "contact_strains_percent": [6.0, 6.0], "area_angstrom2": 60.0, "formula": "Al28Ga28N62Si41V20", "electron_barrier_eV": 1.13, "hole_barrier_eV": 3.06, "interface_energy_J_per_m2": 1.29, "rough_electron_barrier_at_the_opposite_face_eV": 0.95, "k_mesh": [4, 4, 1], "largest_force_eV_per_angstrom": 0.074, "relaxation_settled": true, "thickest_mixed_layer_angstrom": 0.0, "contact_atoms": 61, "contact_atoms_over_3.6_angstrom_from_the_semiconductors": 38, "structure_from_the_learned_potential": {"lattice_angstrom": [[-1.573, -8.172, 0.0], [6.291, -5.448, 0.0], [-2.274, 0.906, 35.502]], "species": ["Si", "Si", "V", "Si", "Si", "V", "Si", "Si", "V", "V", "V", "Si", "Si", "Si", "Si", "Si", "N", "N", "N", "N", "N", "N", "N", "Ga", "Ga", "Ga", "Ga", "Ga", "Ga", "Ga", "N", "N", "N", "N", "N", "N", "N", "Al", "Al", "Al", "Al", "Al", "Al", "Al", "N", "N", "N", "N", "N", "N", "N", "Ga", "Ga", "Ga", "Ga", "Ga", "Ga", "Ga", "N", "N", "N", "N", "N", "N", "N", "Al", "Al", "Al", "Al", "Al", "Al", "Al", "N", "N", "N", "N", "N", "N", "N", "Ga", "Ga", "Ga", "Ga", "Ga", "Ga", "Ga", "N", "N", "N", "N", "N", "N", "N", "Al", "Al", "Al", "Al", "Al", "Al", "Al", "N", "N", "N", "N", "N", "N", "N", "Ga", "Ga", "Ga", "Ga", "Ga", "Ga", "Ga", "N", "Al", "N", "N", "N", "N", "N", "N", "Al", "Al", "Al", "Al", "Al", "Al", "N", "N", "N", "N", "N", "N", "Si", "Si", "Si", "Si", "Si", "Si", "V", "V", "V", "V", "Si", "V", "Si", "V", "Si", "Si", "Si", "Si", "Si", "Si", "Si", "V", "V", "V", "Si", "Si", "Si", "Si", "Si", "Si", "Si", "Si", "Si", "V", "V", "V", "V", "V", "V", "Si", "Si", "Si", "Si", "Si", "Si"], "cartesian_positions_angstrom": [[1.557, -6.923, -14.493], [0.948, -9.572, -14.46], [-1.078, -7.705, -14.393], [0.002, -2.476, -14.319], [4.119, -5.92, -14.331], [3.586, -8.75, -14.338], [3.182, -11.609, -14.255], [-0.672, -4.959, -14.233], [2.023, -4.175, -14.207], [4.693, -7.552, -12.531], [1.365, -8.238, -12.477], [0.366, -5.949, -12.384], [2.69, -10.324, -12.353], [2.824, -5.866, -12.281], [1.765, -2.436, -12.24], [0.375, -0.441, -12.18], [0.004, -5.464, -10.661], [3.14, -10.852, -10.658], [4.717, -8.151, -10.614], [3.112, -5.45, -10.541], [1.596, -2.75, -10.478], [0.019, -0.019, -10.466], [1.552, -8.171, -10.426], [4.704, -11.779, -9.944], [-0.026, -3.643, -9.934], [3.163, -9.029, -9.865], [3.178, -3.642, -9.862], [4.707, -6.364, -9.843], [1.543, -6.374, -9.784], [0.038, -9.093, -9.74], [4.714, -11.796, -7.975], [-0.002, -3.643, -7.964], [3.162, -3.636, -7.924], [3.157, -9.081, -7.917], [4.71, -6.354, -7.913], [1.565, -6.344, -7.871], [-0.003, -9.09, -7.836], [4.727, -8.177, -7.32], [3.154, -10.892, -7.32], [4.71, -13.608, -7.312], [-0.017, -5.441, -7.316], [1.569, -2.746, -7.31], [1.583, -8.176, -7.288], [3.148, -5.444, -7.295], [3.146, -10.895, -5.445], [1.577, -8.172, -5.421], [-0.01, -5.446, -5.442], [4.723, -8.171, -5.444], [3.145, -5.446, -5.428], [1.57, -2.735, -5.437], [-0.006, 0.009, -5.439], [3.147, -3.629, -4.748], [-0.003, -9.082, -4.756], [4.714, -11.802, -4.746], [3.151, -9.079, -4.749], [1.568, -6.352, -4.749], [-0.002, -3.634, -4.747], [4.719, -6.356, -4.749], [3.145, -3.632, -2.798], [0.0, -9.08, -2.798], [4.718, -11.804, -2.798], [3.145, -9.08, -2.798], [1.573, -6.356, -2.798], [0.0, -3.632, -2.798], [4.718, -6.356, -2.798], [3.145, -10.896, -2.226], [1.573, -8.172, -2.226], [0.0, -5.448, -2.226], [4.718, -8.172, -2.226], [3.145, -5.448, -2.226], [1.573, -2.724, -2.226], [0.0, 0.0, -2.226], [3.145, -10.896, -0.334], [1.573, -8.172, -0.334], [0.0, -5.448, -0.334], [4.718, -8.172, -0.334], [3.145, -5.448, -0.334], [1.573, -2.724, -0.334], [0.0, 0.0, -0.334], [3.145, -3.632, 0.334], [0.0, -9.08, 0.334], [4.718, -11.804, 0.334], [3.145, -9.08, 0.334], [1.573, -6.356, 0.334], [0.0, -3.632, 0.334], [4.718, -6.356, 0.334], [3.145, -3.632, 2.3], [0.0, -9.08, 2.3], [4.718, -11.804, 2.3], [3.145, -9.08, 2.3], [1.573, -6.356, 2.3], [0.0, -3.632, 2.3], [4.718, -6.356, 2.3], [3.145, -10.896, 2.872], [1.573, -8.172, 2.872], [0.0, -5.448, 2.872], [4.718, -8.172, 2.872], [3.145, -5.448, 2.872], [1.573, -2.724, 2.872], [0.0, 0.0, 2.872], [3.131, -10.892, 4.783], [1.583, -8.18, 4.775], [-0.006, -5.45, 4.779], [4.721, -8.182, 4.777], [3.148, -5.431, 4.774], [1.581, -2.711, 4.778], [-0.011, -0.009, 4.779], [3.136, -3.624, 5.441], [0.001, -9.065, 5.426], [4.7, -11.809, 5.394], [3.154, -9.08, 5.43], [1.584, -6.359, 5.388], [0.018, -3.625, 5.413], [4.7, -6.37, 5.422], [1.591, -6.363, 7.34], [3.142, -10.894, 7.945], [4.673, -11.809, 7.38], [0.065, -3.635, 7.387], [4.672, -6.403, 7.395], [-0.001, -9.025, 7.411], [3.166, -9.089, 7.456], [3.132, -3.61, 7.481], [0.004, -5.487, 7.839], [6.226, -5.456, 7.923], [1.596, -8.138, 7.957], [3.115, -5.456, 7.972], [4.783, -8.223, 7.974], [1.575, -2.643, 8.013], [0.053, -5.734, 9.668], [5.882, -5.65, 9.765], [5.18, -8.455, 9.869], [1.734, -7.978, 9.877], [2.918, -5.45, 9.902], [1.543, -2.194, 9.955], [1.489, -6.31, 10.552], [-0.101, -1.741, 10.592], [-0.627, -4.532, 10.773], [4.438, -5.316, 10.829], [1.042, -9.262, 10.849], [3.178, -10.952, 10.838], [-1.055, -7.009, 11.028], [3.502, -8.454, 11.009], [2.304, -3.734, 11.063], [0.628, -5.478, 12.855], [-0.018, -8.226, 12.858], [5.264, -6.475, 12.9], [2.602, -7.263, 12.915], [2.1, -10.04, 12.913], [1.006, -2.752, 12.922], [4.733, -9.098, 12.987], [3.239, -4.714, 13.023], [4.164, -11.798, 13.012], [3.946, -6.905, 14.98], [-0.728, -5.962, 14.99], [2.35, -2.345, 14.985], [-0.224, -3.254, 14.99], [1.312, -7.802, 14.971], [4.491, -4.154, 15.012], [3.414, -9.614, 15.006], [0.301, -0.546, 14.975], [1.853, -5.053, 15.01], [1.051, -9.182, 17.034], [4.196, -5.54, 17.034], [-0.538, -4.603, 17.054], [0.059, -1.888, 17.061], [1.625, -6.449, 17.025], [3.184, -10.948, 17.05], [3.697, -8.259, 17.063], [-1.022, -7.349, 17.031], [2.117, -3.692, 17.075], [2.127, -10.063, 19.124], [5.228, -6.439, 19.1], [0.574, -5.529, 19.061], [2.651, -7.312, 19.102], [4.216, -11.873, 19.055], [1.057, -2.773, 19.179], [4.743, -9.184, 19.173], [0.039, -8.256, 19.055], [3.165, -4.663, 19.102]]}, "structure_relaxed_in_r2scan": {"lattice_angstrom": [[-1.573, -8.172, 0.0], [6.291, -5.448, 0.0], [-2.174, 0.856, 35.491]], "species": ["Si", "Si", "V", "Si", "Si", "V", "Si", "Si", "V", "V", "V", "Si", "Si", "Si", "Si", "Si", "N", "N", "N", "N", "N", "N", "N", "Ga", "Ga", "Ga", "Ga", "Ga", "Ga", "Ga", "N", "N", "N", "N", "N", "N", "N", "Al", "Al", "Al", "Al", "Al", "Al", "Al", "N", "N", "N", "N", "N", "N", "N", "Ga", "Ga", "Ga", "Ga", "Ga", "Ga", "Ga", "N", "N", "N", "N", "N", "N", "N", "Al", "Al", "Al", "Al", "Al", "Al", "Al", "N", "N", "N", "N", "N", "N", "N", "Ga", "Ga", "Ga", "Ga", "Ga", "Ga", "Ga", "N", "N", "N", "N", "N", "N", "N", "Al", "Al", "Al", "Al", "Al", "Al", "Al", "N", "N", "N", "N", "N", "N", "N", "Ga", "Ga", "Ga", "Ga", "Ga", "Ga", "Ga", "N", "Al", "N", "N", "N", "N", "N", "N", "Al", "Al", "Al", "Al", "Al", "Al", "N", "N", "N", "N", "N", "N", "Si", "Si", "Si", "Si", "Si", "Si", "V", "V", "V", "V", "Si", "V", "Si", "V", "Si", "Si", "Si", "Si", "Si", "Si", "Si", "V", "V", "V", "Si", "Si", "Si", "Si", "Si", "Si", "Si", "Si", "Si", "V", "V", "V", "V", "V", "V", "Si", "Si", "Si", "Si", "Si", "Si"], "cartesian_positions_angstrom": [[1.438, -6.862, -14.495], [0.832, -9.552, -14.45], [-1.171, -7.688, -14.344], [-0.055, -2.413, -14.363], [4.067, -5.928, -14.318], [3.398, -8.645, -14.314], [3.042, -11.638, -14.223], [-0.828, -4.877, -14.183], [1.884, -4.212, -14.168], [4.732, -7.587, -12.558], [1.318, -8.249, -12.476], [0.362, -5.881, -12.433], [2.727, -10.299, -12.344], [2.828, -5.944, -12.292], [1.785, -2.424, -12.233], [0.305, -0.486, -12.148], [0.015, -5.461, -10.644], [3.147, -10.839, -10.624], [4.728, -8.152, -10.551], [3.113, -5.471, -10.528], [1.606, -2.747, -10.446], [0.026, -0.017, -10.415], [1.548, -8.174, -10.385], [4.718, -11.775, -9.956], [-0.016, -3.641, -9.937], [3.165, -9.022, -9.856], [3.184, -3.656, -9.881], [4.708, -6.37, -9.851], [1.538, -6.376, -9.797], [0.04, -9.097, -9.731], [4.719, -11.793, -7.954], [0.004, -3.643, -7.935], [3.168, -3.638, -7.913], [3.157, -9.079, -7.882], [4.711, -6.354, -7.886], [1.565, -6.345, -7.856], [-0.0, -9.093, -7.807], [4.732, -8.176, -7.325], [3.158, -10.893, -7.327], [4.711, -13.607, -7.322], [-0.014, -5.44, -7.321], [1.575, -2.749, -7.316], [1.584, -8.174, -7.295], [3.149, -5.445, -7.305], [3.149, -10.897, -5.43], [1.58, -8.171, -5.408], [-0.007, -5.448, -5.427], [4.728, -8.172, -5.428], [3.147, -5.447, -5.417], [1.576, -2.737, -5.422], [-0.002, 0.008, -5.426], [3.151, -3.632, -4.756], [-0.0, -9.084, -4.768], [4.717, -11.803, -4.755], [3.154, -9.08, -4.76], [1.57, -6.353, -4.759], [0.001, -3.635, -4.756], [4.721, -6.356, -4.76], [3.145, -3.632, -2.798], [0.0, -9.08, -2.798], [4.718, -11.804, -2.798], [3.145, -9.08, -2.798], [1.573, -6.356, -2.798], [0.0, -3.632, -2.798], [4.718, -6.356, -2.798], [3.145, -10.896, -2.226], [1.573, -8.172, -2.226], [0.0, -5.448, -2.226], [4.718, -8.172, -2.226], [3.145, -5.448, -2.226], [1.573, -2.724, -2.226], [0.0, 0.0, -2.226], [3.145, -10.896, -0.334], [1.573, -8.172, -0.334], [0.0, -5.448, -0.334], [4.718, -8.172, -0.334], [3.145, -5.448, -0.334], [1.573, -2.724, -0.334], [0.0, 0.0, -0.334], [3.145, -3.632, 0.334], [0.0, -9.08, 0.334], [4.718, -11.804, 0.334], [3.145, -9.08, 0.334], [1.573, -6.356, 0.334], [0.0, -3.632, 0.334], [4.718, -6.356, 0.334], [3.145, -3.632, 2.3], [0.0, -9.08, 2.3], [4.718, -11.804, 2.3], [3.145, -9.08, 2.3], [1.573, -6.356, 2.3], [0.0, -3.632, 2.3], [4.718, -6.356, 2.3], [3.145, -10.896, 2.872], [1.573, -8.172, 2.872], [0.0, -5.448, 2.872], [4.718, -8.172, 2.872], [3.145, -5.448, 2.872], [1.573, -2.724, 2.872], [0.0, 0.0, 2.872], [3.13, -10.89, 4.769], [1.586, -8.179, 4.761], [-0.005, -5.45, 4.765], [4.719, -8.183, 4.764], [3.15, -5.427, 4.761], [1.587, -2.71, 4.766], [-0.009, -0.006, 4.767], [3.141, -3.621, 5.465], [0.004, -9.064, 5.433], [4.695, -11.803, 5.41], [3.153, -9.085, 5.452], [1.587, -6.36, 5.394], [0.022, -3.621, 5.415], [4.7, -6.37, 5.427], [1.595, -6.363, 7.323], [3.142, -10.889, 8.039], [4.675, -11.799, 7.368], [0.066, -3.63, 7.364], [4.674, -6.399, 7.378], [0.001, -9.02, 7.396], [3.169, -9.086, 7.44], [3.133, -3.612, 7.469], [0.011, -5.479, 7.841], [6.23, -5.445, 7.92], [1.6, -8.134, 7.976], [3.116, -5.459, 7.988], [4.786, -8.22, 7.982], [1.576, -2.638, 8.024], [0.09, -5.678, 9.653], [5.887, -5.644, 9.742], [5.207, -8.459, 9.842], [1.716, -7.979, 9.877], [2.93, -5.499, 9.893], [1.553, -2.183, 9.94], [1.477, -6.306, 10.584], [-0.109, -1.736, 10.599], [-0.729, -4.564, 10.766], [4.444, -5.317, 10.843], [1.07, -9.284, 10.864], [3.221, -10.96, 10.759], [-1.008, -7.056, 10.972], [3.514, -8.402, 10.995], [2.365, -3.748, 10.988], [0.553, -5.543, 12.842], [-0.024, -8.285, 12.84], [5.243, -6.532, 12.856], [2.603, -7.249, 12.905], [2.144, -10.034, 12.875], [0.996, -2.831, 12.862], [4.727, -9.195, 12.961], [3.224, -4.722, 12.991], [4.175, -11.777, 12.981], [3.939, -6.914, 14.962], [-0.748, -5.987, 14.982], [2.333, -2.36, 14.945], [-0.231, -3.273, 14.988], [1.312, -7.839, 14.958], [4.48, -4.188, 15.012], [3.419, -9.639, 14.993], [0.3, -0.595, 14.949], [1.843, -5.088, 14.976], [1.028, -9.229, 17.027], [4.155, -5.575, 17.02], [-0.569, -4.633, 17.052], [0.083, -1.917, 17.047], [1.647, -6.467, 17.006], [3.189, -10.952, 17.047], [3.697, -8.275, 17.067], [-1.031, -7.371, 17.029], [2.104, -3.732, 17.06], [2.116, -10.083, 19.165], [5.244, -6.446, 19.07], [0.586, -5.564, 19.045], [2.624, -7.322, 19.096], [4.192, -11.866, 19.065], [1.044, -2.797, 19.182], [4.72, -9.233, 19.192], [0.043, -8.32, 19.056], [3.183, -4.677, 19.095]]}}], "notes_on_the_results": {"notes": ["in cells 1 and 2 the two interfaces together hold much more N than the semiconductor's formula gives, as the search could add and remove atoms; a real contact with less N to draw on could have another barrier", "the search could add or remove atoms at the chemical potentials given, as if from a reservoir, and the interface energy includes what that gained; had the two crystals been their only source, with pure elements left over or the alloy's proportions shifted, the same cells would give 1.85 J/m², or less if those elements reacted in turn"]}, "run_times": ["structure search with the learned potential PET-MAD, 2 runs (179 to 197 atoms): 772 to 801 s each on 16 vCPUs (AMD EPYC).", "r²SCAN relaxation in our DFT code, 2 runs (179 to 197 atoms): 417 to 468 s each on 16 vCPUs (AMD EPYC, Intel Xeon).", "r²SCAN single point in our DFT code (197 atoms): 1,402 s on 16 vCPUs (AMD EPYC).", "r²SCAN single point in our DFT code (179 atoms): 160 s on 16 vCPUs (AMD EPYC)."]}